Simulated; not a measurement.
{"material": "amorphous Mo₆₇Si₃₃", "nominal_atomic_percent": {"Mo": 67.0, "Si": 33.0}, "how_its_cells_were_made": "The learned potential PET-MAD-S 1.6 cooled 6 melts of about 100 atoms (starting temperature 2400 to 2900 K) at 26 to 32 K/ps, with its pressure corrected to DFT's, to 45% of their starting temperature, and then to 300 K in a few ps. VASP, in r²SCAN at one k-point, without spin, then relaxed each glass's atoms and volume at 0 K. So fast a quench leaves more disorder than a real glass has, and the composition may really crystallise or unmix.", "cells": 6, "density": {"method": "The volume that VASP's r²SCAN gave after the learned potential's quench.", "known_error": "Against 31 measured amorphous metals it was 3% high on average, and its root-mean-square error in a change was 9%.", "g_per_cm3": 8.2}, "resistivity": {"method": "Calculated by the Kubo–Greenwood formula, in r²SCAN without spin, by our plane-wave PAW DFT code, at 500 eV on a shifted 3×3×3 mesh. The formula's delta function is broadened to a half-width of 0.1 eV at 1/e of its height. The cells' conductivities are averaged over the axes and then over the cells. The structure is VASP's relaxed one, with no thermal motion, so the temperature enters only by the Fermi function. Spin–orbit coupling, localisation beyond the cell, and a real sample's impurities, voids and surfaces are left out.", "known_error": "It narrowly missed our bar on 93 measured amorphous metals with under 40% of Mn, Fe and Co. It was about 10% low on average, and the root-mean-square error of the logarithm was 26% (32% among films), against 53% for one constant. By a split made afterwards, the 71 that are based on transition metals give 21% against 28%, with 83% of clearly different pairs in the right order, where our bar is 85%. All ten that measure over 300 µΩ cm came out at 0.4 to 0.7 of that. Only one of the 93 held nitrogen, and none was a boride or phosphide of an early transition metal.", "numerical_tests": "In tests on other cells, a 4×4×4 mesh moved seven resistivities by −2 to +7%. In PBEsol, 200 atoms moved three glasses' by about 1%, and raised a better conductor's by 19%. Our own sum on VASP's matrix elements agreed within 3% in three cells, in r²SCAN and PBEsol.", "cautions": ["Some of these results are doubtful; see the notes after them."], "at_300_k_microohm_cm": 160.0, "its_standard_error_over_the_cells": 6.0, "by_cell_microohm_cm": {"1": 157.0, "2": 182.0, "3": 153.0, "4": 151.0, "5": 174.0, "6": 148.0}, "at_other_broadenings_microohm_cm": {"0.05 eV": 168.0, "0.2 eV": 154.0, "0.4 eV": 146.0}, "notes_on_the_results": {"cautions": ["In cell 2, Bragg reflections are stronger than in most of our glasses, and such partial order can lower the resistivity.", "In cells 1, 2 and 5, the program found no broadening at which the conductivity is level at 300 K.", "Among the checked alloys that were calculated at 100 to 200 µΩ cm, one constant did as well as this method (22%), so a small difference from another such alloy may not be real."]}}, "thermal_conductivity": {"method": "The electrons' part is from the same Kubo–Greenwood sums, in r²SCAN without spin, by our plane-wave PAW DFT code. The vibrations' part is by the harmonic theory of Allen and Feldman, in r²SCAN without spin, by our plane-wave PAW DFT code. That relaxed the atoms of cells 1 and 2 again, and found the force constants by perturbation theory, at 500 eV and Γ with the levels smeared by 0.2 eV. They were interpolated to 4×4×4 wavevectors, and the theory's delta function was given a standard deviation of 0.64 to 0.65 meV. The structure is frozen at every temperature. Anharmonicity and the long free paths of sound waves are left out.", "known_error": "It failed our check on 17 totals from laboratories, with a root-mean-square error of the logarithm of 44%, against 42% for a guess from one resistivity for all. Without one paper's three Fe–Sn films, whose values are indirect, those are 27 and 39%. By a split made afterwards, the seven non-magnetic ones, all bulk glasses of Zr or Pd, give 9 and 15%, but are too few to judge by. The electrons' part has the resistivity's error. In five non-magnetic glasses the vibrations' part was 0.4 to 0.8 of what the measured total leaves after the Wiedemann–Franz law. Only room temperature was compared.", "total_at_300_k_w_per_m_k": 5.29, "electrons_part_at_300_k_w_per_m_k": 4.62, "their_lorenz_number_v2_per_k2": 2.47e-08, "vibrations_part_at_300_k_w_per_m_k": 0.68, "total_by_temperature_w_per_m_k": {"100 K": 2.03, "150 K": 2.89, "200 K": 3.7, "250 K": 4.5, "300 K": 5.29, "400 K": 6.88, "500 K": 8.47, "600 K": 10.1}}, "thermopower": {"method": "The same Kubo–Greenwood sums, in r²SCAN without spin, by our plane-wave PAW DFT code.", "known_error": "It isn't converged in the mesh or the broadening, and halving or doubling that flipped its sign in about a third of 270 alloys. In three papers' nine glasses, eight of them based on Ca or Ga, its sign was right, and its root-mean-square error was 4 µV/K, against 6 for guessing zero. It didn't follow their changes with composition.", "at_300_k_microvolt_per_k": -2.1, "its_standard_error_over_the_cells": 1.0, "at_other_broadenings_microvolt_per_k": {"0.05 eV": -0.1, "0.2 eV": -1.3}}, "density_of_states": {"method": "Our sums over the same levels, in r²SCAN without spin, by our plane-wave PAW DFT code, each broadened by exp(−x²/s²) with s = 0.15 eV, and counting both spins.", "known_error": "It wasn't checked against measurements. A measured Sommerfeld coefficient is larger than the bare one, by the electrons' coupling to vibrations and spins.", "at_the_fermi_level_per_ev_and_atom": 0.62, "bare_sommerfeld_coefficient_mj_per_k2_and_mole_of_atoms": 1.5, "by_depth_below_the_fermi_level_per_ev_and_atom": {"0.5 eV": 0.66, "1 eV": 0.72, "1.5 eV": 0.81, "2 eV": 0.92, "2.5 eV": 1.0, "3 eV": 0.99, "3.5 eV": 0.91, "4 eV": 0.78, "4.5 eV": 0.69, "5 eV": 0.57, "5.5 eV": 0.48, "6 eV": 0.42, "6.5 eV": 0.1, "7 eV": 0.0, "7.5 eV": 0.02, "8 eV": 0.15}}, "thermodynamics": {"method": "Our harmonic sums over the modes of cells 1 and 2, in r²SCAN without spin, by our plane-wave PAW DFT code, at constant volume and with no part for electrons or spins.", "known_error": "They weren't checked against measurements. They leave out anharmonicity, expansion, the glass transition and the configurational entropy.", "heat_capacity_j_per_g_k": {"100 K": 0.171, "150 K": 0.234, "200 K": 0.27, "250 K": 0.291, "300 K": 0.304, "400 K": 0.318, "500 K": 0.325, "600 K": 0.329}, "vibrational_entropy_at_300_k_j_per_k_and_mole_of_atoms": 28.0, "zero_point_energy_mev_per_atom": 41.4}, "run_times": ["r²SCAN ground state and Kubo–Greenwood sums in our DFT code, 6 runs (100 atoms): 155 to 198 s each on 16 vCPUs (AMD EPYC).", "r²SCAN relaxation, perturbation theory and Allen–Feldman sums in our DFT code, 2 runs (100 atoms): 577 to 597 s each on 16 vCPUs (AMD EPYC)."]}